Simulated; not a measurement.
{"formula": "Ti6MnTe2", "space_group": "P-62m", "property": "optical response and colour of a metal", "method": {"name": "r²SCAN", "program": "dft", "known_error": "In our tests on 21 metals, its reflectance near 633 nm missed the measured one by 4 percentage points in the median, but by 19 to 28 in copper, TiN and AuAl₂, and in an earlier test by 38 in VN."}, "notes": ["The spectrum is that of independent particles, without local fields or spin–orbit coupling. The free electrons' damping isn't calculated, but taken as 0.1 eV. The transitions between bands are smeared by 0.1 eV, and their lifetimes, which would smooth peaks and dips, are left out.", "A reflectance is a flat surface's at normal incidence, and the colour is that of its mirror reflection in daylight. They and ε are means over polarisations. The film is free-standing and has that mean ε, and the sunlight is AM1.5G. The sphere is far smaller than the wavelength, and a value for a range is a mean over photon energy.", "These are the figures of the magnetic order that is given, and can change much with that order. The plasma energy and colour can be far off if the moments are false.", "The lowest plasmon is taken as the first energy at which ε₁ rises through zero with an ε₂ under 2, or under 5 if that zero is sharp. The strongest peak of energy loss can lie far higher. Over 8 eV ε₁ often grazes zero, so the plasmon can be many eV wide, and another zero could have counted. Its energy hasn't been tested against measurement.", "The remaining notes are on the crystal's structure and ground state.", "r²SCAN can give a metal moments that are too large, or that the real one lacks, and can choose the wrong order."], "structure": {"cell": {"a": 7.212, "c": 3.526}, "sites": [["Ti", "3f", 0.4001, 0, 0], ["Ti", "3g", 0.7618, 0, 0.5], ["Mn", "1a", 0, 0, 0], ["Te", "2d", "1/3", "2/3", 0.5]], "relaxed_in": "r²SCAN", "starting_structure": "a calculated one from the Open Quantum Materials Database"}, "values": {"unscreened_plasma_energy_of_free_electrons_eV": 2.24, "least_unscreened_plasma_energy_over_polarisations_eV": 1.55, "polarisation_of_plasmon_and_onset": "along c", "lowest_plasmon_eV": 18.0, "interband_onset_eV": null, "reflectance_percent": {"450 nm": 51, "550 nm": 51, "633 nm": 56, "650 nm": 57}, "permittivity_at_633_nm": {"ε1": -1.1, "ε2": 22}, "interband_ε2": {"0.5 eV": 53, "0.75 eV": 50, "1 eV": 39, "1.25 eV": 39, "1.5 eV": 31, "2 eV": 21, "3 eV": 18, "5 eV": 8.0}, "plasmonic_quality_−ε1/ε2_at_633_nm": 0.05, "colour_CIELAB": {"L*": 77, "a*": 3, "b*": 1, "C*": 3}, "sunlight_absorbed_by_an_opaque_piece_percent": 43, "daylight_through_a_10_nm_film_percent": 23, "width_of_hyperbolic_range_eV": 0.0, "absorption_of_a_small_sphere_in_water_um2_per_um3": {"400 to 700 nm": 13, "700 to 1350 nm": 4.0}, "mean_interband_ε2_from_800_to_2500_nm": 41}, "ground_state": {"method": "r²SCAN", "program": "dft", "energy_above_hull_meV_per_atom": 40, "magnetic_order": "ferromagnetic"}, "notes_on_the_results": {"notes": ["The free electrons' plasma energy is 2.24 eV (1.6 across c and 3.2 along c). The plasmon is given for light polarised along c, where the crystal conducts best. That polarisation's ε₁ first rises through zero at 0.49 eV, but with an ε₂ of 63 that is too damped to count as a plasmon. The lowest zero that is sharp, or has little loss, is the plasmon at 18.00 eV.", "For light polarised along c, the ε₂ of the transitions between bands is already over 1 at 0.3 eV, the lowest energy that is looked at, so no onset is given. A clear window, in which it stays under 1 just above the plasmon, is looked for only where the plasmon lies under 5 eV.", "The absorption of a small sphere of it in water has no strong, clear peak between 0.5 and 5 eV, but rises to 57 μm² per μm³ by 5 eV. The sphere's plasmon needs ε₁ near −3.5 and a small ε₂.", "From 2.09 eV to 3.00 eV, ε₁ is negative for one polarisation and positive for another, and that is the widest of several such stretches. But to count as hyperbolic it has to be larger in size than ε₂ in both, and no such range is 0.05 eV wide. Within that stretch it comes nearest at 2.80 eV, where ε is 2.9 + 18i across c and −2.1 + 17i along c."]}, "run_times": {"this_property": ["r²SCAN single point with independent-particle optics (9 atoms, 672 k-points, 145 bands, k·p interpolation between the k-points, spin-polarised): 3.9 min on 4 vCPUs (AMD EPYC)."]}}